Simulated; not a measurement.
{"formula": "Hf2AlSn", "space_group": "P2_1/m", "property": "electric field gradients and quadrupole couplings", "method": {"name": "r²SCAN", "program": "dft", "known_error": "In our tests on 74 crystals, 83 quadrupole couplings of various elements lay typically 10% from the measured ones, and within 25% four times in five, though small ones can be far off."}, "notes": ["The gradients are for atoms at rest. Vzz is the tensor's principal value of largest size. A coupling is the size of eQVzz/h, for the isotope's tabulated quadrupole moment Q (Stone, IAEA, INDC(NDS)-0833, 2021). A site's number counts its element's sites in the structure's order.", "Spin–orbit coupling is left out, which can move the gradients at and beside Hf and Sn. In our tests it moved some heavy elements' by next to nothing, and Bi's in Bi₂Se₃ by over half."], "caution": "Some of these results are doubtful; see the notes after them.", "values": {"sites": {"Hf1": {"Vzz_1e21_V_per_m2": -3.19, "asymmetry": 0.64, "isotope": "177Hf", "quadrupole_coupling_size_MHz": 260, "highest_NQR_line_MHz": 53.3}, "Hf2": {"Vzz_1e21_V_per_m2": -8.52, "asymmetry": 0.4, "isotope": "177Hf", "quadrupole_coupling_size_MHz": 694, "highest_NQR_line_MHz": 146}, "Al": {"Vzz_1e21_V_per_m2": -1.31, "asymmetry": 0.23, "Vzz_axis": "at 80° to its shortest bond (to Sn)", "isotope": "27Al", "quadrupole_coupling_size_MHz": 4.64, "highest_NQR_line_MHz": 1.38}, "Sn": {"Vzz_1e21_V_per_m2": -2.12, "asymmetry": 0.03}}}, "structure": {"cell": {"a": 5.636, "b": 4.011, "c": 7.817, "beta": 110.72}, "sites": [["Hf", "2e", 0.2437, 0.25, 0.4337], ["Hf", "2e", 0.6903, 0.25, 0.9183], ["Al", "2e", 0.6307, 0.25, 0.2936], ["Sn", "2e", 0.1107, 0.25, 0.7902]], "relaxed_in": "r²SCAN", "starting_structure": "a guess, made by putting other elements into a known structure and scaling its cell"}, "ground_state": {"method": "r²SCAN", "program": "dft", "energy_above_hull_meV_per_atom": 109, "magnetic_order": "none"}, "notes_on_the_results": {"notes": ["By Löwdin's projections, Al's p orbital along the axis of Vzz holds 0.92 electrons, and the two across it 0.79 each on average. These counts move charge from anions to cations, so they compare only between sites with like neighbours, and to about 0.03 electron. In our tests an imbalance of under 0.2 electron followed the gradient poorly.", "At Hf1, Hf2 and Sn, a coarser mesh of k-points may change the gradient by up to a quarter, or by 0.04 × 10²¹ V/m² where it is small."]}, "run_times": {"this_property": ["r²SCAN single point with electric field gradients, 2 runs (8 atoms): 19 s (1,120 k-points) and 39 s (2,376 k-points) on 16 vCPUs (AMD EPYC).", "r²SCAN single point (8 atoms, 560 k-points): 19 s on 16 vCPUs (AMD EPYC).", "Together these used 21 vCPU-minutes."]}}